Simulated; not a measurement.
{"series": "Capture at the levels of Al_Zr–Sc_Hf in Hf₀.₅Zr₀.₅O₂ in hafnia's polar orthorhombic form, with Hf and Zr in alternate (001) planes", "what_changes": "the charge", "about": "These values are gathered from the members' own records, and the series may have further members that aren't given here. A pair of members is compared in the methods that have both. The methods disagree on it if two put it in opposite orders, each by more than any stated margin, and it's otherwise too close to tell if one is within that margin. Signs are counted likewise. A percentage is null where the mean size is within the margin. Agreement between methods doesn't show that they're right.", "quantities": [{"quantity": "the level above the valence band, in eV", "methods_and_checks": ["DFT, in supercells of 120 to 224 sites, with the screened hybrid HSE06, r²SCAN with 1/ε∞ of exact exchange (DD-r²SCAN), the middle-range hybrid HISS and plain r²SCAN. Each has its own band edges and its own curves, along the line between the two charges' minima. A small v is a vacancy. HSE06's levels passed their lab check, missing 55 measured ones, mostly in Si, Ge and GaN, by 0.13 eV on average (10% of the gap), while HISS's and r²SCAN's failed it. HSE06's differences within a host missed by 0.14 eV, nearly their own mean size, its only three in oxides were about 0.4 eV too shallow, and no gate oxide or silicon nitride was checked."], "members": [{"member": "(+1/0)", "note": "Its own record has further notes. Its +1 is a form that was reached from a neighbouring charge, 0.28 eV (5% of the gap) under the search's, and other members may have such a form uncounted. The search for starts, in HSE06 or r²SCAN, met a state well under its own lowest Al_Zr–Sc_Hf(+1), at this charge or another, in which the host had rearranged further or another defect had formed. That state wasn't taken as a start.", "HSE06": 0.69, "DD-r²SCAN": 1.09, "r²SCAN": 0.08}, {"member": "(0/-1)", "note": "-1 is never the stable charge. Its own record has further notes.", "HSE06": 1.72, "DD-r²SCAN": 1.81, "HISS": 2.21, "r²SCAN": 0.66}, {"member": "(-1/-2)", "note": "-1 is never the stable charge. Its own record has further notes.", "HSE06": 1.32, "DD-r²SCAN": 1.76, "HISS": 1.92, "r²SCAN": 0.61}]}, {"quantity": "the mean of the two charges' relaxation energies, in eV", "methods_and_checks": ["DFT, in supercells of 120 to 224 sites, with the screened hybrid HSE06, r²SCAN with 1/ε∞ of exact exchange (DD-r²SCAN), the middle-range hybrid HISS and plain r²SCAN. Each has its own band edges and its own curves, along the line between the two charges' minima. A small v is a vacancy. These missed their lab check: 20 in HSE06, mostly in GaN, were too large by 0.17 eV on average (53% of their mean), as an offset and not a factor, though changes within a host were good to 28%."], "members": [{"member": "(+1/0)", "note": "Its own record has further notes. Its +1 is a form that was reached from a neighbouring charge, 0.28 eV (5% of the gap) under the search's, and other members may have such a form uncounted. HSE06's, DD-r²SCAN's and r²SCAN's rest on an extended curve.", "HSE06": 1.17, "DD-r²SCAN": 1.28, "HISS": 1.41, "r²SCAN": 0.82}, {"member": "(0/-1)", "note": "-1 is never the stable charge. Its own record has further notes. HSE06's and HISS's rest on an extended curve. In r²SCAN the relaxation energy of Al_Zr–Sc_Hf(0) is from a calculated point that the curves leave out, where the carrier has partly spread.", "HSE06": 3.58, "DD-r²SCAN": 3.59, "HISS": 4.29}, {"member": "(-1/-2)", "note": "-1 is never the stable charge. Its own record has further notes. HSE06's and r²SCAN's rest on an extended curve.", "HSE06": 1.46, "DD-r²SCAN": 1.52, "HISS": 1.65, "r²SCAN": 1.21}]}, {"quantity": "the classical barrier to capturing an electron, in eV, where the level is in the gap and the curves give one under 2.5", "methods_and_checks": ["DFT, in supercells of 120 to 224 sites, with the screened hybrid HSE06, r²SCAN with 1/ε∞ of exact exchange (DD-r²SCAN), the middle-range hybrid HISS and plain r²SCAN. Each has its own band edges and its own curves, along the line between the two charges' minima. A small v is a vacancy. These missed their lab check: half of 16 in HSE06 were 0.12 to 2.3 eV where the measured activation energy is under 0.09, so a high one doesn't show that the real capture is slow."], "members": [{"member": "(+1/0)", "note": "Its own record has further notes. Its +1 is a form that was reached from a neighbouring charge, 0.28 eV (5% of the gap) under the search's, and other members may have such a form uncounted. HSE06's is over 2.5."}, {"member": "(0/-1)", "note": "-1 is never the stable charge. Its own record has further notes. HSE06's, DD-r²SCAN's, HISS's and r²SCAN's rest on an extended curve.", "HSE06": 0.01, "DD-r²SCAN": 0.0, "HISS": 0.03, "r²SCAN": 0.0}, {"member": "(-1/-2)", "note": "-1 is never the stable charge. Its own record has further notes."}]}, {"quantity": "the classical barrier to capturing a hole, in eV, where the level is in the gap and the curves give one under 2.5", "methods_and_checks": ["DFT, in supercells of 120 to 224 sites, with the screened hybrid HSE06, r²SCAN with 1/ε∞ of exact exchange (DD-r²SCAN), the middle-range hybrid HISS and plain r²SCAN. Each has its own band edges and its own curves, along the line between the two charges' minima. A small v is a vacancy. These missed their lab check: half of 16 in HSE06 were 0.12 to 2.3 eV where the measured activation energy is under 0.09, so a high one doesn't show that the real capture is slow."], "members": [{"member": "(+1/0)", "note": "Its own record has further notes. Its +1 is a form that was reached from a neighbouring charge, 0.28 eV (5% of the gap) under the search's, and other members may have such a form uncounted. HSE06's, DD-r²SCAN's and r²SCAN's rest on an extended curve.", "HSE06": 0.04, "DD-r²SCAN": 0.0, "HISS": 0.01}, {"member": "(0/-1)", "note": "-1 is never the stable charge. Its own record has further notes."}, {"member": "(-1/-2)", "note": "-1 is never the stable charge. Its own record has further notes. HSE06's, DD-r²SCAN's, HISS's and r²SCAN's rest on an extended curve.", "HSE06": 0.0, "DD-r²SCAN": 0.02, "HISS": 0.01, "r²SCAN": 0.06}]}]}